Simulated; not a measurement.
{"formula": "Li2AgSn", "space_group": "F-43m", "property": "plasma frequency and Fermi velocity", "method": {"name": "r²SCAN", "program": "The DFT code and BoltzTraP2 26.3.1", "known_error": "In our tests on 28 metals, its plasma frequencies missed the measured ones by 13% in the median and were mostly too high, most of all in the magnets Fe and FeSn, at 1.7 and 2.6 times the measured."}, "notes": ["BoltzTraP2 interpolated the bands from 104 irreducible k-points. The sums over the Fermi surface are at 300 K, without spin–orbit coupling. The plasma frequency is Drude's, unscreened. All electrons are taken to have one mean free path λ, which isn't calculated. Correlations that make electrons heavier are left out."], "values": {"plasma_frequency_eV": 6.66, "rms_fermi_velocity_1e5_m_per_s": 10.7, "resistivity_times_mean_free_path_1e-16_ohm_m2": 12.1}, "structure": {"cell": {"a": 6.543}, "sites": [["Li", "4a", 0, 0, 0], ["Li", "4c", 0.25, 0.25, 0.25], ["Ag", "4b", 0.5, 0.5, 0.5], ["Sn", "4d", 0.75, 0.75, 0.75]], "relaxed_in": "r²SCAN", "starting_structure": "a measured one from the Crystallography Open Database"}, "ground_state": {"method": "r²SCAN", "program": "dft", "energy_above_hull_meV_per_atom": 0, "magnetic_order": "none"}, "notes_on_the_results": {"notes": ["On their own k-mesh, these sums have 0.26 states per eV and atom at the Fermi level."]}, "run_times": {"this_property": ["r²SCAN single point with band energies, 3 runs (4 atoms, 9×9×9 k-mesh): from 6 s (bands at 45 k-points) to 12 s (bands at 320 k-points) on 4 vCPUs (AMD EPYC), summing to 26 s.", "BoltzTraP2, band interpolation and Boltzmann transport, 2 runs (4 atoms, 3 bands): 6 s (45 irreducible k-points) and 7 s (104 irreducible k-points) on 4 vCPUs (AMD EPYC).", "Together these used 2.6 vCPU-minutes."]}}